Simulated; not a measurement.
{"formula": "EuYIn2", "space_group": "P4/mmm", "property": "relaxed structure and formation energy", "method": {"name": "r²SCAN", "program": "dft", "known_error": "On alloys and other crystals with few anions or none in our tests, it missed measured formation enthalpies by 0.05 eV per atom and volumes by 1.5% on average. Its competing phases and elements may have used any of our builds. Put on one zero, their energies agreed within 0.13 meV per atom in nine of ten, but about one magnetic run in fifty ended in another state."}, "notes": ["A learned potential took the relaxation's first steps, and DFT finished it. No distortion of lower symmetry was looked for, except any that an order of spins or orbitals brings, so the crystal may be unstable against one.", "The hull is built from a list of measured and predicted phases of these elements, in the same method. Most of those were relaxed by a learned potential and then loosely by DFT, which in a few left the potential's cell as it was.", "In our tests the cohesive energies of 22 transition metals missed by 0.4 eV per atom on average, and a compound carries its elements' errors in proportion.", "The states at the Fermi level are averaged over about 0.1 eV.", "r²SCAN puts Eu's filled 4f levels too high, which narrows the gap of a compound of divalent Eu or closes it, and its volume can be 5% too small.", "A non-collinear magnetic order, of which none was calculated, may be lower.", "r²SCAN can choose the wrong magnetic order in a metal."], "caution": "Some of these results are doubtful; see the notes after them.", "structure": {"cell": {"a": 3.839, "c": 7.694}, "sites": [["Eu", "1a", 0, 0, 0], ["Y", "1b", 0, 0, 0.5], ["In", "2h", 0.5, 0.5, 0.2675]], "relaxed_in": "r²SCAN", "before_relaxation": {"source": "a calculated one from the Alexandria database", "space_group": "P4/mmm", "cell": {"a": 3.854, "c": 7.71}, "sites": [["Eu", "1a", 0, 0, 0], ["Y", "1b", 0, 0, 0.5], ["In", "2h", 0.5, 0.5, 0.2677]]}}, "values": {"formation_energy_eV_per_atom": -0.606, "energy_above_hull_meV_per_atom": 4, "cohesive_energy_eV_per_atom": 3.38, "band_gap_eV": 0.0, "states_at_fermi_level_per_eV_per_atom": 0.72, "unenhanced_sommerfeld_coefficient_mJ_per_K2_per_mol_of_atoms": 1.69, "density_g_per_cm3": 6.89, "volume_Å3_per_atom": 28.35, "magnetic_order": "antiferromagnetic", "kind_of_order_is_decided_in_this_method": false, "net_moment_μB_per_formula_unit": 0.0, "dimensions_of_bonding": 3, "is_polar": false, "nearest_neighbours_Å": {"Y–In": 3.25, "Eu–In": 3.41}, "neighbours": {"Eu": "8 In at 3.41 Å, 4 Eu at 3.84 Å and 2 Y at 3.85 Å", "Y": "8 In at 3.25 Å, 4 Y at 3.84 Å and 2 Eu at 3.85 Å", "In": "4 Y at 3.25 Å, 4 Eu at 3.41 Å and 1 In at 3.58 Å"}, "lowest_mixture_of_other_formulas": [{"formula": "EuIn", "space_group": "I4/mmm", "share_of_atoms": 0.5, "formation_energy_eV_per_atom": -0.6, "structure_is_by_analogy": true}, {"formula": "YIn", "space_group": "Cmcm", "share_of_atoms": 0.5, "formation_energy_eV_per_atom": -0.621, "structure_is_by_analogy": true}], "energy_above_that_mixture_meV_per_atom": 4}, "notes_on_the_results": {"notes": ["The formation energy is relative to distorted bcc Eu (antiferromagnetic in r²SCAN), hcp Y (ferromagnetic in r²SCAN, unlike the real metal; the moments lower that metal by about 40 meV per Y atom) and tetragonal In.", "The YIn in the mixture lies 17 meV per atom below a measured form, which is in space group Pm-3m (COD 1539397).", "Learned potentials relaxed some other structures of this formula and put them higher, and DFT didn't calculate them, so one may still be lower. The nearest is in space group Fm-3m, and is estimated to lie about 25 meV per atom higher.", "The relaxed crystal is itself among the listed phases, one from Alexandria.", "The magnetic order is undecided, since the lowest states are too close to rank with confidence.", "In its magnetic order, a distortion strains the crystal by up to 0.4%, which is averaged out in the structure that is given."]}, "run_times": {"relaxation_and_ground_state": ["The learned potential PET-OMat, first guess at the structure, which DFT may not use (4 atoms): 8 s on 4 vCPUs (Intel Xeon).", "r²SCAN single point, 12 runs (spin-polarised): from 9 s (4 atoms, 72 k-points) to 24 s (8 atoms, 250 k-points, light settings) on 4 vCPUs (Intel Xeon), summing to 3.2 min.", "r²SCAN single point, 2 runs (spin-polarised): 24 s (16 atoms, 108 k-points, light settings) and 35 s (8 atoms, 864 k-points) on 16 vCPUs (Intel Xeon).", "r²SCAN relaxation (4 atoms, 384 k-points, spin-polarised, 4 steps): 27 s on 4 vCPUs (Intel Xeon).", "r²SCAN relaxation, 2 runs (spin-polarised): 9 s (4 atoms, 1,728 k-points, 4 steps) and 61 s (8 atoms, 864 k-points, 5 steps) on 16 vCPUs.", "r²SCAN single point with band energies (8 atoms, 864 k-points, bands at 166 k-points, spin-polarised): 36 s on 16 vCPUs (Intel Xeon).", "Together these used 59 vCPU-minutes."]}}